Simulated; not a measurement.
{"material": "Ta2AlC", "space_group": "P6_3/mmc (194)", "method": "Plane-wave PAW DFT in our DFT code, on a perfect, fully ordered crystal, which may really be disordered, or stable only at another pressure or temperature. The main method, r²SCAN, relaxed it at 0 K within its space group, and searched its primitive cell for a lower electronic or magnetic state. Its Fermi surface is in r²SCAN, PBEsol, LAK (the meta-GGA of Lebeda, Aschebrock and Kümmel), HSE06 and r²SCAN with spin–orbit coupling, all from that structure and any moments, with no further search. Spin–orbit coupling is left out unless it's named. The interpolated bands were cut into sheets at a row of energies, for a thermal mean at 295 K, and Chambers's formula was summed over the electrons' semiclassical orbits on them, without magnetic breakdown. Except in any section on phonons, the scattering isn't calculated. Every state is assumed to have either the same mean free path λ or the same relaxation time, whose size then cancels from the weak-field Hall coefficient.", "definitions": "The Hall tensor R is that of E = (R B) × J, and is negative for electrons. Its mean is a third of its trace. The Hall density is 1/|eR|, from that mean, and counts the carriers only for a single round pocket. ρλ is the resistivity times an equal path, and its mean is that of the mean conductivity. The Hall mobility is the size of the mean R over the mean resistivity, so in an anisotropic metal it mixes directions. It's left out where the anisotropy is extreme, or puts it above the mobility for every choice of axes. The ballistic conductance is per area of the named plane. x lies along a, y in the plane of a and b, and z at right angles to both.", "tests": "Our tests, as shares of a Hall tensor's largest component (or of 0.5e-10 m³/C, if that is more), for assumed scattering: in the main method, finer meshes and sheets moved about 4,000 metals' tensors at 0 K by a median 0.3%, about one in 100 by over 10%, and the worst by 56%. Our own sum over the triangles stands in for the orbits where the usual sheets failed, where ρλ differs over tenfold between directions, or where the tensors at 0 and 295 K lie very far apart. In PBEsol, VASP with BoltzTraP2 repeated 131 cells of up to 8 atoms within a median 2.5% for equal paths and 5% for equal times, though a tenth were over about 20% off, and the worst 73%. The finer settings moved the mean transverse magnetoresistance at 100 T nm by a median 0.3% of itself and up to 20%, where it's over 0.001%. HSE06's k-mesh is twice as coarse as the others', and neither it nor the phonons' meshes were tested.", "lab_check": "Our Hall coefficients missed their lab check, which was fixed beforehand for equal paths. In 15 nonmagnetic compounds at room temperature, two of them silicides and none an aluminide, the main method's differed from the measured ones by a median 59%, with one sign wrong, and 5 of 14 elements' signs were wrong too. For equal times the compounds' differed by 57%, with no sign wrong. With the phonons' own scattering they differed by 39%, with no sign wrong, in the 14 that gave a value. Most of the measurements are of films or were read off figures, and three doubtful ones were left out. Other studies of three of our worst misses, which we looked for only afterwards, differ from those used by up to tenfold and lie nearer to ours, so these figures may overstate our errors up to twofold.", "series": ["Crystals in P6_3/mmc with 2 Al, 2 C and 4 X in the primitive cell: Hall coefficients"], "doubts": ["Some of these results are doubtful; see the notes after them."], "with_the_phonons'_scattering": {"method": "The linearised Boltzmann equation was solved at 295 K, at each functional's own 0 K lattice and without spin–orbit coupling, with harmonic phonons and their couplings from density-functional perturbation theory. It leaves out thermal expansion, anharmonicity, defects and all other scattering. The mean free path is ρλ over the resistivity, averaged over three axes.", "by_method": {"r²SCAN": {"Hall_coefficient_1e-10_m3_C": {"field along a": -4.14, "field along c": -0.479, "mean": -2.92}, "resistivity_uohm_cm": {"along a": 9.72, "along c": 51.7, "mean": 13.3}, "mean_free_path_nm": 10.0, "Hall_mobility_cm2_V_s": 22.0, "cell_lengths_A": [3.076, 3.076, 13.93]}}, "the_resistivity's_lab_check": "This method missed its lab check. At room temperature the main method differed from the measured phonon-limited resistivities of 10 compounds by a factor of 1.6 on average (7 too low). Studies of one compound can differ by 70%. It differed from 16 less certain values, most of which include defects' resistance, by a factor of 1.9 on average (15 too low)."}, "Hall_coefficient_at_295_K_for_assumed_scattering_1e-10_m3_C": {"r²SCAN": {"equal_mean_free_paths": {"field along a": -3.88, "field along c": -1.43, "mean": -3.06}, "equal_relaxation_times": {"field along a": -4.26, "field along c": -0.426, "mean": -2.98}}, "PBEsol": {"equal_mean_free_paths": {"field along a": -3.4, "field along c": -1.39, "mean": -2.73}, "equal_relaxation_times": {"field along a": -3.99, "field along c": -0.394, "mean": -2.79}}, "LAK": {"equal_mean_free_paths": {"field along a": -4.51, "field along c": -1.45, "mean": -3.49}, "equal_relaxation_times": {"field along a": -4.7, "field along c": -0.455, "mean": -3.29}}, "HSE06": {"equal_mean_free_paths": {"field along a": -4.31, "field along c": -1.36, "mean": -3.33}, "equal_relaxation_times": {"field along a": -4.58, "field along c": -0.392, "mean": -3.18}}, "r²SCAN with spin–orbit coupling": {"equal_mean_free_paths": {"field along a": -4.17, "field along c": -1.1, "mean": -3.15}, "equal_relaxation_times": {"field along a": -4.05, "field along c": -0.263, "mean": -2.79}}}, "its_mean_for_equal_paths": {"sign": "All 5 methods with a value have it negative, though they share that assumption.", "range_across_methods_1e-10_m3_C": 0.76, "as_percent_of_their_mean_size": 24.0}, "from_that_mean": {"r²SCAN": {"sign": "as of electrons", "Hall_density_1e22_per_cm3": 2.04, "Hall_density_per_atom": 0.291, "Hall_mobility_for_each_nm_of_path_cm2_V_s": 2.22}, "PBEsol": {"sign": "as of electrons", "Hall_density_1e22_per_cm3": 2.29, "Hall_density_per_atom": 0.326, "Hall_mobility_for_each_nm_of_path_cm2_V_s": 2.03}, "LAK": {"sign": "as of electrons", "Hall_density_1e22_per_cm3": 1.79, "Hall_density_per_atom": 0.255, "Hall_mobility_for_each_nm_of_path_cm2_V_s": 2.47}, "HSE06": {"sign": "as of electrons", "Hall_density_1e22_per_cm3": 1.88, "Hall_density_per_atom": 0.268, "Hall_mobility_for_each_nm_of_path_cm2_V_s": 2.4}, "r²SCAN with spin–orbit coupling": {"sign": "as of electrons", "Hall_density_1e22_per_cm3": 1.98, "Hall_density_per_atom": 0.283, "Hall_mobility_for_each_nm_of_path_cm2_V_s": 2.2}}, "by_band_in_r²SCAN_for_equal_paths": {"about": "The bands near the Fermi level, upwards in energy, but for those with next to no part. Two that a screw axis sticks together on a face of the zone count as one.", "bands": [{"percent_of_the_conductivity": 100.0, "part_of_the_mean_Hall_coefficient_1e-10_m3_C": -3.05}, {"percent_of_the_conductivity": 0.0, "part_of_the_mean_Hall_coefficient_1e-10_m3_C": -0.012}]}, "magnetoresistance": {"about": "The rise of the resistivity in a field, in % and to no finer than 0.001, for equal paths. It depends only on the field times the path. A mean is over fields and currents along x, y and z. These values have no lab check.", "transverse_mean": {"r²SCAN": {"100 T nm": 0.79, "1000 T nm": 31.0}, "PBEsol": {"100 T nm": 0.74, "1000 T nm": 29.0}, "LAK": {"100 T nm": 0.79, "1000 T nm": 31.0}, "HSE06": {"100 T nm": 0.72, "1000 T nm": 30.0}, "r²SCAN with spin–orbit coupling": {"100 T nm": 1.1, "1000 T nm": 50.0}}, "longitudinal_mean": {"r²SCAN": {"100 T nm": 0.44, "1000 T nm": 12.0}, "PBEsol": {"100 T nm": 0.42, "1000 T nm": 12.0}, "LAK": {"100 T nm": 0.44, "1000 T nm": 12.0}, "HSE06": {"100 T nm": 0.41, "1000 T nm": 12.0}, "r²SCAN with spin–orbit coupling": {"100 T nm": 0.49, "1000 T nm": 12.0}}, "in_r²SCAN_at_100_T_nm": {"field along x": {"current along x": 0.2, "current along y": 0.24, "current along z": 1.6}, "field along y": {"current along x": 0.24, "current along y": 0.2, "current along z": 1.6}, "field along z": {"current along x": 0.53, "current along y": 0.53, "current along z": 0.92}}}, "Fermi_surface": {"r²SCAN": {"rho_lambda_1e-16_ohm_m2": {"along a": 10.2, "along c": 46.1, "mean": 13.8}, "mean_speed_1e5_m_s": 7.08, "ballistic_conductance_1e15_S_m2": {"(0001)": 0.24, "(10-10)": 0.639, "(11-20)": 0.656, "(10-11)": 0.631}}, "PBEsol": {"rho_lambda_1e-16_ohm_m2": {"along a": 10.0, "along c": 43.2, "mean": 13.5}, "mean_speed_1e5_m_s": 6.57, "ballistic_conductance_1e15_S_m2": {"(0001)": 0.253, "(10-10)": 0.656, "(11-20)": 0.669, "(10-11)": 0.649}}, "LAK": {"rho_lambda_1e-16_ohm_m2": {"along a": 10.5, "along c": 48.5, "mean": 14.2}, "mean_speed_1e5_m_s": 7.37, "ballistic_conductance_1e15_S_m2": {"(0001)": 0.232, "(10-10)": 0.623, "(11-20)": 0.643, "(10-11)": 0.615}}, "HSE06": {"rho_lambda_1e-16_ohm_m2": {"along a": 10.2, "along c": 47.3, "mean": 13.9}, "mean_speed_1e5_m_s": 7.99, "ballistic_conductance_1e15_S_m2": {"(0001)": 0.236, "(10-10)": 0.637, "(11-20)": 0.654, "(10-11)": 0.629}}, "r²SCAN with spin–orbit coupling": {"rho_lambda_1e-16_ohm_m2": {"along a": 10.4, "along c": 54.0, "mean": 14.3}, "mean_speed_1e5_m_s": 6.79, "ballistic_conductance_1e15_S_m2": {"(0001)": 0.214, "(10-10)": 0.622, "(11-20)": 0.642, "(10-11)": 0.614}}}, "at_0_K": {"Hall_coefficient_1e-10_m3_C": {"r²SCAN": {"equal_mean_free_paths": {"field along a": -4.21, "field along c": -1.39, "mean": -3.27}, "equal_relaxation_times": {"field along a": -4.33, "field along c": -0.42, "mean": -3.03}}}, "largest_change_of_a_component_with_finer_meshes_and_sheets_in_r²SCAN": {"equal_mean_free_paths": {"1e-10_m3_C": 0.007, "percent_of_the_largest_component": 0.2}, "equal_relaxation_times": {"1e-10_m3_C": 0.003, "percent_of_the_largest_component": 0.1}}}, "copper_calculated_likewise": {"Hall_coefficient_at_295_K_1e-10_m3_C": {"with_the_phonons'_scattering": {"r²SCAN": -0.399, "PBEsol": -0.389, "RPBE": -0.477}, "equal_mean_free_paths": {"r²SCAN": -0.357, "PBEsol": -0.358, "LAK": -0.35, "HSE06": -0.375}, "equal_relaxation_times": {"r²SCAN": -0.452, "PBEsol": -0.453, "LAK": -0.444, "HSE06": -0.472}}, "transverse_magnetoresistance_at_100_T_nm_percent": {"r²SCAN": 0.027, "PBEsol": 0.027, "LAK": 0.027, "HSE06": 0.028}}, "structure_in_r²SCAN": {"conventional_cell": {"lengths_A": [3.0756, 3.0756, 13.9304], "angles_deg": [90.0, 90.0, 120.0]}, "primitive_vectors_A": [[3.0756, 0.0, 0.0], [-1.5378, 2.6635, 0.0], [0.0, 0.0, 13.9304]], "fractional_sites": [["Ta", 0.3333, 0.6667, 0.5902], ["Ta", 0.6667, 0.3333, 0.4098], ["Ta", 0.6667, 0.3333, 0.0902], ["Ta", 0.3333, 0.6667, 0.9098], ["Al", 0.3333, 0.6667, 0.25], ["Al", 0.6667, 0.3333, 0.75], ["C", 0.0, 0.0, 0.0], ["C", 0.0, 0.0, 0.5]]}, "notes_on_the_results": {"doubts": ["In HSE06 the program warned of a possible lower state, with a gap or unpaired spins, though true metals can get that warning too. None was searched for.", "In r²SCAN its ρλ differs 4.5-fold between directions, so a polycrystal's Hall coefficient can lie far from this mean."]}, "run_times": ["r²SCAN relaxation of the crystal, with a search for lower electronic states, in our DFT code (8 atoms): 62 s on 32 vCPUs (AMD EPYC).", "r²SCAN Fermi sheets at 295 K, with their orbits in a magnetic field, in our DFT code (8 atoms): 82 s on 16 vCPUs (Intel Xeon).", "r²SCAN Fermi sheets at 0 K, with their orbits in a magnetic field, in our DFT code, 2 runs (8 atoms): 16 to 24 s each on 16 vCPUs (AMD EPYC, Intel Xeon).", "PBEsol Fermi sheets at 295 K, with their orbits in a magnetic field, in our DFT code (8 atoms): 75 s on 16 vCPUs (Intel Xeon).", "LAK Fermi sheets at 295 K, with their orbits in a magnetic field, in our DFT code (8 atoms): 82 s on 16 vCPUs (Intel Xeon).", "HSE06 Fermi sheets at 295 K, with their orbits in a magnetic field, in our DFT code (8 atoms): 149 s on 16 vCPUs (Intel Xeon).", "r²SCAN with spin–orbit coupling Fermi sheets at 295 K, with their orbits in a magnetic field, in our DFT code (8 atoms): 69 s on 16 vCPUs (AMD EPYC).", "r²SCAN phonons and their Hall coefficient, in our DFT code (8 atoms): 1,810 s on 32 vCPUs (Intel Xeon)."]}